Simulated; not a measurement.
{"formula": "CaLaAuSi3", "space_group": "Fmmm", "property": "optical response and colour of a metal", "method": {"name": "r²SCAN", "program": "dft", "known_error": "In our tests on 21 metals, its reflectance near 633 nm missed the measured one by 4 percentage points in the median, but by 19 to 28 in copper, TiN and AuAl₂, and in an earlier test by 38 in VN."}, "notes": ["The spectrum is that of independent particles, without local fields or spin–orbit coupling. The free electrons' damping isn't calculated, but taken as 0.1 eV. The transitions between bands are smeared by 0.1 eV, and their lifetimes, which would smooth peaks and dips, are left out.", "A reflectance is a flat surface's at normal incidence, and the colour is that of its mirror reflection in daylight. They and ε are means over polarisations. The film is free-standing and has that mean ε, and the sunlight is AM1.5G. The sphere is far smaller than the wavelength, and a value for a range is a mean over photon energy. The dip is the lowest clear local minimum from 390 to 750 nm, and its place is only rough.", "r²SCAN misplaces the f levels of La, so the transitions from or to them are unreliable.", "The lowest plasmon is taken as the first energy at which ε₁ rises through zero with an ε₂ under 2, or under 5 if that zero is sharp. The strongest peak of energy loss can lie far higher. Over 8 eV ε₁ often grazes zero, so the plasmon can be many eV wide, and another zero could have counted. Its energy hasn't been tested against measurement."], "structure": {"cell": {"a": 8.33, "b": 8.891, "c": 14.271}, "sites": [["Ca", "8h", 0, 0.248, 0], ["La", "8f", 0.25, 0.25, 0.25], ["Au", "8i", 0, 0, 0.3372], ["Si", "8i", 0, 0, 0.1645], ["Si", "16n", 0.245, 0, 0.082]], "relaxed_in": "r²SCAN", "starting_structure": "a calculated one from the Open Quantum Materials Database"}, "values": {"unscreened_plasma_energy_of_free_electrons_eV": 3.03, "least_unscreened_plasma_energy_over_polarisations_eV": 2.62, "polarisation_of_plasmon_and_onset": "along a", "lowest_plasmon_eV": 13.65, "interband_onset_eV": null, "reflectance_percent": {"450 nm": 43, "550 nm": 47, "633 nm": 42, "650 nm": 42}, "permittivity_at_633_nm": {"ε1": 12, "ε2": 16}, "dip_in_reflectance": {"wavelength_nm": 650, "reflectance_percent": 42}, "interband_ε2": {"0.5 eV": 19, "0.75 eV": 17, "1 eV": 11, "1.25 eV": 13, "1.5 eV": 15, "2 eV": 17, "3 eV": 15, "5 eV": 8.0}, "colour_CIELAB": {"L*": 73, "a*": -3, "b*": 2, "C*": 4}, "sunlight_absorbed_by_an_opaque_piece_percent": 55, "daylight_through_a_10_nm_film_percent": 24, "width_of_hyperbolic_range_eV": 0.0, "absorption_of_a_small_sphere_in_water_um2_per_um3": {"400 to 700 nm": 12, "700 to 1350 nm": 5.9}, "mean_interband_ε2_from_800_to_2500_nm": 15}, "ground_state": {"method": "r²SCAN", "program": "dft", "energy_above_hull_meV_per_atom": 41, "magnetic_order": "none"}, "notes_on_the_results": {"notes": ["The free electrons' plasma energy is 3.03 eV (3.7 along a, 2.7 along b and 2.6 along c). The plasmon is given for light polarised along a, where the crystal conducts best. That polarisation's ε₁ first rises through zero at 0.93 eV, but with an ε₂ of 13 that is too damped to count as a plasmon. The lowest zero that is sharp, or has little loss, is the plasmon at 13.65 eV.", "Up to 8 eV, the mean ε₂ of the transitions between bands has a local peak of 20 at 2.2 eV. For light polarised along a, the ε₂ of the transitions between bands is already over 1 at 0.3 eV, the lowest energy that is looked at, so no onset is given. A clear window, in which it stays under 1 just above the plasmon, is looked for only where the plasmon lies under 5 eV.", "At 633 nm, by axis, ε is 17 + 22i along a, 3.0 + 6.2i along b and 17 + 20i along c. Depending on the polarisation, it reflects 50% along a, 28% along b and 49% along c, a contrast of 22 points.", "The absorption of a small sphere of it in water has no strong, clear peak between 0.5 and 5 eV, but rises to 59 μm² per μm³ by 5 eV. The sphere's plasmon needs ε₁ near −3.5 and a small ε₂.", "From 3.34 eV to 6.40 eV, ε₁ is negative for one polarisation and positive for another, and that is the widest of several such stretches. But to count as hyperbolic it has to be larger in size than ε₂ in both, and no such range is 0.05 eV wide. Within that stretch it comes nearest at 3.70 eV, where ε is −5.0 + 13i along a, 3.5 + 9.3i along b and −5.9 + 16i along c.", "The remaining notes are on the crystal's structure and ground state.", "The crystal lies 41 meV per atom above another structure of this formula, one from OQMD in space group Fmmm too but with its atoms arranged differently."]}, "run_times": {"this_property": ["r²SCAN single point with independent-particle optics (12 atoms, 243 k-points, 162 bands, k·p interpolation between the k-points): 3.1 min on 4 vCPUs (Intel Xeon)."]}}